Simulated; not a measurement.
{"formula": "CuGaSe2", "space_group": "I-42d", "property": "Raman spectrum", "method": {"name": "harmonic modes at Γ, from force constants, Born charges and Raman tensors by perturbation theory in r²SCAN, with Placzek's formula for a powder's areas at 532 nm and 300 K, off resonance", "program": "The DFT code, with our own scripts for the modes, their symmetries and their areas", "known_error": "In our tests on 40 insulators, half of 110 measured Raman lines were met within 1.4%, and nine in ten within 7%."}, "notes": ["Strongest means of largest area. Widths aren't calculated, and a narrow line may stand taller.", "Stability away from Γ wasn't calculated.", "The remaining notes are on the crystal's structure and ground state.", "r²SCAN puts Cu's and Ag's filled d levels too high, so such a compound's gap is typically 0.6 to 1.1 eV too narrow, and can close."], "caution": "Some of these results are doubtful; see the notes after them.", "structure": {"cell": {"a": 5.608, "c": 11.097}, "sites": [["Cu", "4a", 0, 0, 0], ["Ga", "4b", 0, 0, 0.5], ["Se", "8d", 0.2464, 0.25, 0.125]], "relaxed_in": "r²SCAN", "starting_structure": "a measured one from the Crystallography Open Database"}, "values": {"lines_allowed_by_symmetry": 13, "strongest_line_cm-1": null, "strongest_line_percent_of_area": null, "strongest_line_efficiency_1e-9_per_cm_per_sr": null, "total_efficiency_1e-9_per_cm_per_sr": null, "lines": [{"frequency_cm-1": 66, "symmetry": "E", "area_percent_of_strongest": null, "kinetic_energy_and_motion": "Cu 54%, Se 37%"}, {"frequency_cm-1": 154, "symmetry": "E", "area_percent_of_strongest": null, "kinetic_energy_and_motion": "Cu 68%, Ga 16%, Se 16%; stretches Cu–Se"}, {"frequency_cm-1": 182, "symmetry": "A1", "area_percent_of_strongest": null, "kinetic_energy_and_motion": "Se 100%"}, {"frequency_cm-1": 189, "symmetry": "B2", "area_percent_of_strongest": null, "kinetic_energy_and_motion": "Se 56%, Cu 37%; stretches Cu–Se"}, {"frequency_cm-1": 191, "symmetry": "E", "area_percent_of_strongest": null, "kinetic_energy_and_motion": "Se 61%, Cu 37%; stretches Cu–Se"}, {"frequency_cm-1": 236, "symmetry": "E", "area_percent_of_strongest": null, "kinetic_energy_and_motion": "Se 55%, Ga 45%; stretches Ga–Se"}, {"frequency_cm-1": 240, "symmetry": "B2", "area_percent_of_strongest": null, "kinetic_energy_and_motion": "Se 61%, Ga 39%; stretches Ga–Se"}, {"frequency_cm-1": 241, "symmetry": "E", "area_percent_of_strongest": null, "kinetic_energy_and_motion": "Ga 61%, Se 39%; stretches Ga–Se"}, {"frequency_cm-1": 245, "symmetry": "B1", "area_percent_of_strongest": null, "kinetic_energy_and_motion": "Ga 55%, Se 45%; stretches Ga–Se"}], "other_lines_cm-1": [83, 92, 96, 174], "optical_modes_by_where_symmetry_allows_them": {"Raman": "A1 + 3B1", "Raman and infrared": "3B2 + 6E", "neither Raman nor infrared": "2A2"}, "mean_electronic_permittivity": null}, "measured": ["The measured highest infrared-active phonon that isn't an LO mode is 257 cm⁻¹, by infrared spectroscopy (quoted by Syrbu et al., Fizika i Tekhnika Poluprovodnikov, 1997).", "A measured frequency includes anharmonicity, which a harmonic one leaves out, and a mode that the measurement doesn't see can lie higher."], "ground_state": {"method": "r²SCAN", "program": "dft", "energy_above_hull_meV_per_atom": 0, "magnetic_order": "none"}, "notes_on_the_results": {"notes": ["Of the 13 lines, 9 are described in full.", "In r²SCAN the least direct gap is only 0.57 eV, which is too small for us to rely on a response of third order.", "The program's own bound on the numerical error of the Raman tensors, in r²SCAN, stayed over a quarter of their largest entry on the meshes that were tried. That happens where the bands are light and the gap is narrow, and here the gap on the k-mesh is about 0.6 eV.", "The response to a field didn't converge with the k-points.", "The DFT code puts the error of ε∞ at 0.76. So the lines' areas, the permittivity and any longitudinal frequency are unsettled, and nothing that rests on them counts as a value.", "By the unsettled areas, the line of largest area, at 182 cm⁻¹ and of symmetry A1, has an efficiency of 18853 × 10⁻⁹ per cm and steradian, and 70% of the area of all the transverse lines. Together, they have 27021 in the same unit.", "The Raman tensors hadn't settled with the k-points and the real-space grids. The DFT code bounds their error by 189% of the largest entry, and a strength goes as their square.", "With a least direct gap of only 0.57 eV in r²SCAN, the Raman strengths are rough, and in our test a gap of 1.2 eV gave ZnO the wrong strongest line. They grow fast as a gap narrows, so any error in the gap shows in them, and a laser of 2.33 eV that is near the real gap, or above it, gives other strengths, by resonance.", "Polar modes are given at their transverse frequencies, with only the Raman area that is scattered near those. Their longitudinal and oblique waves scatter at other frequencies, up to 261 cm⁻¹, and are left out of the lines, the total and the shares."]}, "run_times": {"this_property": ["r²SCAN DFPT Γ-point phonons, permittivity and Born charges with their ground state (8 atoms, 245 k-points, 672-point k-mesh for the field's response in a reduced basis): 9.4 min on 16 vCPUs (AMD EPYC).", "r²SCAN DFPT permittivity and Born charges with their ground state, 2 runs (8 atoms): 7.2 min (245 k-points, 672-point k-mesh for the field's response in a reduced basis) and 8.6 min (864 k-points, 1,728-point k-mesh for the field's response in a reduced basis) on 16 vCPUs (AMD EPYC).", "r²SCAN DFPT Γ-point phonons with their ground state (8 atoms, 245 k-points): 3.5 min on 16 vCPUs (Intel Xeon).", "r²SCAN DFPT Raman tensors and χ⁽²⁾ with their ground state, 2 runs (8 atoms): 11 min (4×4×4 k-mesh, 6×6×6 k-mesh for the field's response in a reduced basis) and 57 min (6×6×6 k-mesh, 1,200-point k-mesh for the field's response in a reduced basis) on 16 vCPUs.", "r²SCAN DFPT Raman tensors and χ⁽²⁾ with their ground state (8 atoms, 8×8×8 k-mesh, 2,016-point k-mesh for the field's response in a reduced basis): 78 min on 32 vCPUs (Intel Xeon).", "r²SCAN single point (8 atoms, 245 k-points): 10 s on 4 vCPUs (AMD EPYC).", "Together these used 67 vCPU-hours."]}}